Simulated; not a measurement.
{"formula": "Ti2NiIr2CuAl2", "space_group": "P-4m2", "property": "relaxed structure and formation energy", "method": {"name": "r²SCAN", "program": "dft", "known_error": "On magnetic metals in our tests, it missed measured formation enthalpies by 0.08 eV per atom and volumes by 2% on average. Its competing phases and elements may have used one too. Put on one zero, their energies agreed within 0.13 meV per atom in nine of ten, but about one magnetic run in fifty ended in another state."}, "notes": ["A learned potential took the relaxation's first steps, and DFT finished it. No distortion of lower symmetry was looked for, except any that an order of spins or orbitals brings, so the crystal may be unstable against one.", "The values with spin–orbit coupling rest on a further run, with no atom moved and the spins started along c. All the others leave it out.", "The hull is built from a list of measured and predicted phases of these elements, in the same method. Most of those were relaxed by a learned potential and then loosely by DFT, which in a few left the potential's cell as it was.", "In our tests the cohesive energies of 22 transition metals missed by 0.4 eV per atom on average, and a compound carries its elements' errors in proportion.", "The states at the Fermi level are averaged over about 0.1 eV.", "A label such as Ir1 counts that element's sites, in the structure's order.", "The formation energy is relative to ω-Ti (lower in r²SCAN than its usual form), ferromagnetic fcc Ni, fcc Ir, fcc Cu and fcc Al.", "Our list of phases has no other structure of this formula, so none was compared."], "caution": "Some of these results are doubtful; see the notes after them.", "values": {"formation_energy_eV_per_atom": -0.797, "energy_above_hull_meV_per_atom": 0, "cohesive_energy_eV_per_atom": 5.72, "band_gap_eV": 0.0, "states_at_fermi_level_per_eV_per_atom": 0.4, "unenhanced_sommerfeld_coefficient_mJ_per_K2_per_mol_of_atoms": 0.95, "density_g_per_cm3": 9.92, "volume_Å3_per_atom": 13.73, "magnetic_order": "antiferromagnetic", "kind_of_order_is_decided_in_this_method": true, "net_moment_μB_per_formula_unit": 0.0, "formation_energy_with_spin_orbit_eV_per_atom": -0.79, "band_gap_with_spin_orbit_eV": 0.0, "states_at_fermi_level_with_spin_orbit_per_eV_per_atom": 0.41, "dimensions_of_bonding": 3, "is_polar": false, "nearest_neighbours_Å": {"Ir–Al": 2.61, "Ni–Al": 2.61, "Ti–Ir": 2.61, "Ti–Ni": 2.61, "Cu–Al": 2.62}, "neighbours": {"Ti": "2 Ni at 2.61 Å, 4 Ir (2 at 2.61 and 2 at 2.62 Å), 2 Cu at 2.62 Å and 6 Al (5 at 3.01 and 1 at 3.04 Å)", "Ni": "4 Ti at 2.61 Å, 4 Al at 2.61 Å and 6 Ir (4 at 3.01 and 2 at 3.02 Å)", "Ir1": "4 Ti at 2.61 Å, 4 Al at 2.61 Å, 4 Ni at 3.01 Å and 2 Cu at 3.02 Å", "Ir2": "4 Al at 2.62 Å, 4 Ti at 2.62 Å, 4 Cu at 3.01 Å and 2 Ni at 3.02 Å", "Cu": "4 Al at 2.62 Å, 4 Ti at 2.62 Å and 6 Ir (4 at 3.01 and 2 at 3.02 Å)", "Al": "2 Ni at 2.61 Å, 4 Ir (2 at 2.61 and 2 at 2.62 Å), 2 Cu at 2.62 Å and 6 Ti (5 at 3.01 and 1 at 3.04 Å)"}, "lowest_mixture_of_other_formulas": [{"formula": "Ir2TiAl", "space_group": "I4/mmm", "share_of_atoms": 0.357, "formation_energy_eV_per_atom": -1.078, "structure_is_from": "OQMD"}, {"formula": "Ti13Ir8Al9", "space_group": "R3m", "share_of_atoms": 0.268, "formation_energy_eV_per_atom": -0.921, "structure_is_by_analogy": true}, {"formula": "Ni2TiAl", "space_group": "Fm-3m", "share_of_atoms": 0.179, "formation_energy_eV_per_atom": -0.636, "structure_is_from": "the Materials Project"}, {"formula": "Cu", "share_of_atoms": 0.125}, {"formula": "NiAl", "space_group": "Pm-3m", "share_of_atoms": 0.071, "formation_energy_eV_per_atom": -0.676, "structure_is_from": "the Materials Project"}], "energy_above_that_mixture_meV_per_atom": -3}, "structure": {"cell": {"a": 4.263, "c": 6.045}, "sites": [["Ti", "2g", 0, 0.5, 0.2478], ["Ni", "1a", 0, 0, 0], ["Ir", "1b", 0.5, 0.5, 0], ["Ir", "1d", 0, 0, 0.5], ["Cu", "1c", 0.5, 0.5, 0.5], ["Al", "2g", 0, 0.5, 0.7507]], "relaxed_in": "r²SCAN", "before_relaxation": {"source": "a calculated one from the Open Quantum Materials Database", "space_group": "P-4m2", "cell": {"a": 4.287, "c": 6.063}, "sites": [["Ti", "2g", 0, 0.5, 0.247], ["Ni", "1a", 0, 0, 0], ["Ir", "1b", 0.5, 0.5, 0], ["Ir", "1d", 0, 0, 0.5], ["Cu", "1c", 0.5, 0.5, 0.5], ["Al", "2g", 0, 0.5, 0.751]]}}, "notes_on_the_results": {"notes": ["Only some starts reach its moments, and DFT often gives such a metal moments that the real one lacks, so this one's may not be real."]}, "run_times": {"relaxation_and_ground_state": ["The learned potential PET-OMat, first guess at the structure, which DFT may not use (8 atoms): 7 s on 4 vCPUs (Intel Xeon).", "r²SCAN single point, 12 runs: from 10 s (8 atoms, 256 k-points, light settings) to 55 s (16 atoms, 128 k-points, spin-polarised, light settings) on 4 vCPUs (AMD EPYC), summing to 6.0 min.", "r²SCAN single point (16 atoms, 384 k-points, spin-polarised): 40 s on 16 vCPUs (AMD EPYC).", "r²SCAN relaxation, 6 runs: from 12 s (8 atoms, 360 k-points, spin-polarised, 4 steps) to 56 s (16 atoms, 225 k-points, spin-polarised, 5 steps) on 16 vCPUs (AMD EPYC), summing to 2.2 min.", "r²SCAN single point with band energies (16 atoms, 384 k-points, bands at 168 k-points, spin-polarised): 70 s on 16 vCPUs (AMD EPYC).", "r²SCAN single point with density of states (16 atoms, 96 k-points, 768-point k-mesh for the density of states, spin-polarised): 41 s on 16 vCPUs (AMD EPYC).", "r²SCAN+SOC single point with density of states (16 atoms, 96 k-points, 768-point k-mesh for the density of states): 4.5 min on 16 vCPUs (AMD EPYC).", "Together these used 2.9 vCPU-hours."]}}